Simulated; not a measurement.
{"formula": "MoO3", "space_group": "P2_1/m", "property": "dielectric response", "method": {"name": "r²SCAN perturbation theory for the field, and r²SCAN+rVV10 finite displacements for the vibrations, at 0 K", "program": "dft", "known_error": "In our tests against measurements, in r²SCAN, electronic permittivities over 5, in transition metals' compounds, were typically 16% too high (12 crystals), and static ones under 20 in those compounds were 13% off (10, mostly measured at room temperature)."}, "notes": ["The indices and the reflectance, at normal incidence, hold well below the gap and above the vibrations, and the polarisability is by Clausius and Mossotti's relation. A single permittivity is a mean over directions, and the single index and the reflectance follow from the mean electronic permittivity. The principal indices are listed lowest first, and the birefringence is their spread.", "Tensors have x along a and y in the plane of a and b, and a Born tensor is that of the atom at its site's listed position, with a row for each direction of the field. An element's sites are numbered in the structure's order.", "The listed frequencies are harmonic, at Γ and transverse, with each degenerate set given once. Stability away from Γ wasn't calculated.", "The remaining notes are on the crystal's structure and ground state.", "The gap in r²SCAN+rVV10 is typically 20 to 30% too narrow, by our tests."], "caution": "The crystal's structure or ground state is in some doubt; see the notes after the results.", "values": {"static_permittivity": 15.6, "electronic_permittivity": 5.07, "ionic_permittivity": 10.5, "refractive_index": 2.25, "principal_refractive_indices": [2.024, 2.308, 2.407], "birefringence": 0.383, "reflectance_below_the_gap": 0.148, "electronic_polarisability_Å3_per_formula_unit": 6.79, "static_permittivity_tensor": [[11.0, 0, -0.87], [0, 29.2, 0], [-0.87, 0, 6.63]], "electronic_permittivity_tensor": [[5.26, 0, -0.27], [0, 5.79, 0], [-0.27, 0, 4.16]], "born_charges_e": [{"site": "Mo", "mean": 6.37, "tensor": [[6.7, 0, -0.57], [0, 7.64, 0], [-0.56, 0, 4.76]]}, {"site": "O1", "mean": -1.2, "tensor": [[-0.67, 0, 0.45], [0, -0.59, 0], [0.29, 0, -2.35]]}, {"site": "O2", "mean": -2.24, "tensor": [[-4.87, 0, 0.37], [0, -1.15, 0], [0.48, 0, -0.71]]}, {"site": "O3", "mean": -2.92, "tensor": [[-1.17, 0, -0.25], [0, -5.9, 0], [-0.21, 0, -1.7]]}], "infrared_active_frequencies_cm-1": [194, 234, 253, 331, 357, 425, 534, 780, 1003], "permittivity_that_each_adds": [0.61, 0.04, 5.03, 0.63, 0.26, 0.7, 2.15, 0.97, 0.15], "other_optical_frequencies_cm-1": [99, 126, 154, 252, 258, 296, 338, 374, 466, 644, 785, 1047], "highest_polar_longitudinal_frequency_cm-1": 1061}, "measured": ["Measured on MoO3 (Pnma): electronic permittivity 5.7.", "Measured on MoO3 (Pnma): electronic permittivity 5 (300 K, average over directions).", "Measured on MoO3 (Pnma): electronic permittivity 5.31.", "Measured on MoO3 (Pnma): highest zone-centre phonon 996 cm⁻¹ (298 K, b_u Mo-O stretch, infrared).", "Measured on MoO3 (orthorhombic alpha, Pnma): highest zone-centre phonon 994 cm⁻¹ (powder, micro-Raman).", "Measured on MoO3 (Pnma): refractive index 2.3.", "Measured on MoO3 (Pnma): static permittivity 18 (298 K, at 1-40 kHz).", "Measured on MoO3 (Pnma): static permittivity 35 (298 K).", "Measured on MoO3 (phase not stated): static permittivity 12 (77 K, at 10 kHz)."], "structure": {"cell": {"a": 3.906, "b": 3.677, "c": 7.077, "beta": 103.55}, "sites": [["Mo", "2e", 0.1672, 0.25, 0.2102], ["O", "2e", 0.2275, 0.25, 0.4517], ["O", "2e", 0.5961, 0.25, 0.1778], ["O", "2e", 0.9438, 0.25, 0.8674]], "relaxed_in": "r²SCAN+rVV10", "starting_structure": "a calculated one from the Materials Project"}, "ground_state": {"method": "r²SCAN+rVV10", "program": "dft", "energy_above_hull_meV_per_atom": 24, "magnetic_order": "none"}, "notes_on_the_results": {"notes": ["Light that passes straight through the layers has indices of 2.291 and 2.407, which differ by 0.116.", "Of the 10.5 that the ions add to the mean permittivity, 5.03 comes from the vibration at 253 cm⁻¹ (kinetic energy 71% O and 29% Mo), 2.15 from that at 534 cm⁻¹ (96% O) and 0.97 from that at 780 cm⁻¹ (90% O). The lowest vibration that adds 0.1 or more is at 194 cm⁻¹ (100% O), and adds 0.61. The polar vibrations' mean frequency, weighted by what each adds and taken over inverse squares, is 301 cm⁻¹.", "The lowest optical vibration's kinetic energy is 77% Mo and 23% O, and the highest one's 85% O and 15% Mo.", "The structure's symmetry forbids piezoelectricity.", "The remaining notes are on the crystal's structure and ground state.", "The crystal lies 24 meV per atom above another structure of this formula, in space group P2_1/c."]}, "run_times": {"this_property": ["r²SCAN+rVV10 finite-difference Γ-point phonons with their ground state (8 atoms, 90 k-points): 1.8 min on 16 vCPUs (Intel Xeon).", "r²SCAN DFPT permittivity and Born charges with their ground state (8 atoms, 90 k-points, 360-point k-mesh for the field's response in a reduced basis): 51 s on 16 vCPUs (AMD EPYC).", "Together these used 42 vCPU-minutes."]}}